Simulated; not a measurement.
{"formula": "Ca5Sn3", "space_group": "I4/mcm", "property": "plasma frequency and Fermi velocity", "method": {"name": "r²SCAN", "program": "The DFT code and BoltzTraP2 26.3.1", "known_error": "In our tests on 28 metals, its plasma frequencies missed the measured ones by 13% in the median and were mostly too high, most of all in the magnets Fe and FeSn, at 1.7 and 2.6 times the measured."}, "notes": ["BoltzTraP2 interpolated the bands from 301 irreducible k-points. The sums over the Fermi surface are at 300 K, without spin–orbit coupling. The plasma frequency is Drude's, unscreened. All electrons are taken to have one mean free path λ, which isn't calculated. Correlations that make electrons heavier are left out."], "caution": "Some of these results are doubtful; see the notes after them.", "structure": {"cell": {"a": 8.137, "c": 15.474}, "sites": [["Ca", "4c", 0, 0, 0], ["Ca", "16l", 0.1773, 0.6773, 0.141], ["Sn", "4a", 0, 0, 0.25], ["Sn", "8h", 0.3757, 0.8757, 0]], "relaxed_in": "r²SCAN", "starting_structure": "a calculated one from the Materials Project"}, "values": {"plasma_frequency_eV": 0.93, "rms_fermi_velocity_1e5_m_per_s": 2.15, "resistivity_times_mean_free_path_1e-16_ohm_m2": 145, "lowest_plasma_frequency_eV": 0.92, "highest_plasma_frequency_eV": 0.95, "resistivity_times_mean_free_path_along_best_axis_1e-16_ohm_m2": 121, "resistivity_times_mean_free_path_along_worst_axis_1e-16_ohm_m2": 162}, "ground_state": {"method": "r²SCAN", "program": "dft", "energy_above_hull_meV_per_atom": 6, "magnetic_order": "none"}, "notes_on_the_results": {"notes": ["The plasma frequency is 0.92 eV in the ab plane and 0.95 along c, with a root mean square of 0.93. On their own k-mesh, these sums have 0.23 states per eV and atom at the Fermi level.", "The resistivity times λ is 162 × 10⁻¹⁶ Ω m² in the ab plane and 121 along c, with a harmonic mean of 145.", "In this method it has few carriers, whose number rests on a slight overlap of the bands, so these figures are only rough.", "The remaining notes are on the crystal's structure and ground state.", "Learned potentials relaxed some other structures of this formula and put them higher, and DFT didn't calculate them, so one may still be lower."]}, "run_times": {"this_property": ["r²SCAN single point with band energies, 7 runs (16 atoms, 5×5×5 k-mesh): from 11 s (bands at 20 k-points) to 44 s (bands at 320 k-points) on 16 vCPUs (AMD EPYC), summing to 3.7 min.", "BoltzTraP2, band interpolation and Boltzmann transport, 4 runs (16 atoms, 7 bands): from 2 s (20 irreducible k-points) to 2 s (301 irreducible k-points) on 4 vCPUs (Intel Xeon), summing to 8 s.", "Together these used 60 vCPU-minutes."]}}